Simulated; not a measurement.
{"formula": "Nb3SI4Br3", "space_group": "P3m1", "property": "Bader charges", "method": {"name": "r²SCAN+rVV10, with Bader's analysis of the density", "program": "our DFT code", "known_error": "In our tests on over 100 crystals, our DFT code's and VASP's mean charges of an element differed by 0.01 e in the median, and by about 0.3 e at most, in perchlorates, where our DFT code's match a calculation with all the electrons."}, "notes": ["A Bader charge is not an oxidation state: in a salt it's usually smaller, and in an alloy it also counts how the atoms share the space.", "Our own script averages the atoms' charges, and gives any maximum of the density on a bond between two like atoms of a non-metal or metalloid to those atoms.", "The values leave out spin–orbit coupling."], "caution": "The crystal's structure or ground state is in some doubt; see the notes after the results.", "structure": {"cell": {"a": 7.447, "c": 6.57}, "sites": [["Nb", "3d", 0.1294, 0.8706, 0], ["S", "1a", 0, 0, 0.263], ["I", "1b", "1/3", "2/3", 0.7716], ["I", "3d", 0.5028, 0.4972, 0.2402], ["Br", "3d", 0.8351, 0.1649, 0.7446]], "relaxed_in": "r²SCAN+rVV10", "starting_structure": "a calculated one, made by putting other elements into a structure from the Materials Project or the Crystallography Open Database and relaxing it with the learned potential PET-OMat"}, "values": {"mean_charges_e": {"Nb": 1.44, "S": -0.9, "I": -0.47, "Br": -0.51}, "mean_basin_volumes_Å3": {"Nb": 14.5, "S": 26.1, "I": 38.0, "Br": 31.3}}, "ground_state": {"method": "r²SCAN+rVV10", "program": "our DFT code", "energy_above_hull_meV_per_atom": 0, "magnetic_order": "none"}, "notes_on_the_results": {"notes": ["The remaining notes are on the crystal's structure and ground state.", "At its size, the gap in r²SCAN+rVV10 is typically 20 to 40% too narrow, by our tests, and can be under half the real one."]}, "run_times": {"this_property": ["Our DFT code, r²SCAN+rVV10 single point with Bader charges (11 atoms, 150 k-points): 50 s on 4 vCPUs (Intel Xeon)."]}}